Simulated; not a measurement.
{"formula": "Cs4La3PuTe8", "space_group": "R-3m", "property": "electric field gradients and quadrupole couplings", "method": {"name": "r²SCAN+rVV10", "program": "dft", "known_error": "In our tests on 74 crystals, none a known magnet or with a U, 83 quadrupole couplings lay typically 10% from the measured ones, but small ones can be far off, and in four salts with nearly degenerate d orbitals Fe's Mössbauer splittings were mostly 1.6 to 3 times too large."}, "notes": ["The gradients are for atoms at rest. Vzz is the tensor's principal value of largest size. A coupling is the size of eQVzz/h, for the isotope's tabulated quadrupole moment Q (Stone, IAEA, INDC(NDS)-0833, 2021). A site's number counts its element's sites in the structure's order.", "Spin–orbit coupling is left out, which can move the gradients at and beside Pu and Te. In our tests it moved some heavy elements' by next to nothing, and Bi's in Bi₂Se₃ by over half.", "The remaining notes are on the crystal's structure and ground state.", "A partly filled 5f shell has several states in r²SCAN, and a calculation can end in one that is up to 0.1 eV per atom above the lowest, with another gap and another ranking of the magnetic orders.", "With moments on an open 5f shell, the gap in r²SCAN+rVV10 was typically one to two thirds of HSE06's in our tests, both without spin–orbit coupling, which may narrow them.", "r²SCAN+rVV10 can choose the wrong magnetic order, or give one to a crystal that really has none."], "caution": "The crystal's structure or ground state is in some doubt; see the notes after the results.", "structure": {"cell": {"a": 9.409, "c": 26.529}, "sites": [["Cs", "3a", 0, 0, 0], ["Cs", "9e", 0.5, 0, 0], ["La", "9d", 0.5, 0, 0.5], ["Pu", "3b", 0, 0, 0.5], ["Te", "6c", 0, 0, 0.2332], ["Te", "18h", 0.1639, 0.8361, 0.5655]], "relaxed_in": "r²SCAN+rVV10", "starting_structure": "a calculated one from the Alexandria database"}, "values": {"sites": {"Cs1": {"Vzz_1e21_V_per_m2": -7.99, "asymmetry": 0.02, "isotope": "133Cs", "quadrupole_coupling_size_MHz": 0.663, "highest_NQR_line_MHz": 0.142}, "Cs2": {"Vzz_1e21_V_per_m2": -8.44, "asymmetry": 0.07, "isotope": "133Cs", "quadrupole_coupling_size_MHz": 0.7, "highest_NQR_line_MHz": 0.15}, "La": {"Vzz_1e21_V_per_m2": 2.41, "asymmetry": 0.26, "isotope": "139La", "quadrupole_coupling_size_MHz": 12.0, "highest_NQR_line_MHz": 2.55}, "Pu": {"Vzz_1e21_V_per_m2": null}, "Te1": {"Vzz_1e21_V_per_m2": 0.63, "asymmetry": 0.23}, "Te2": {"Vzz_1e21_V_per_m2": 2.98, "asymmetry": 0.25}}}, "ground_state": {"method": "r²SCAN+rVV10", "program": "dft", "energy_above_hull_meV_per_atom": 1, "magnetic_order": "ferromagnetic", "kind_of_order_is_decided_in_this_method": false}, "notes_on_the_results": {"notes": ["In 10²¹ V/m², Vzz comes out as +6.95 (asymmetry 0.67) at Pu. That isn't given as a value, since the f shell may be partly filled, and this calculation can't be relied on for which of its orbitals are filled.", "The gradients are those of the magnetic state, whose order, uneven filling of the orbitals or slight distortion can give a site a gradient or an asymmetry that the structure's symmetry forbids. Where it makes a site's atoms differ, the largest is given. Vzz runs from +2.33 to +2.41 at La and from +1.25 to +2.98 at Te2. An NQR line leaves out the hyperfine field of that order, which would split it.", "The remaining notes are on the crystal's structure and ground state.", "The ground state's moments on plutonium are the spins alone, without the orbital moments that spin–orbit coupling brings. The real moments on plutonium, and their order, may be quite different, or they may vanish.", "The magnetic order is undecided, since the lowest states are too close to rank with confidence."]}, "run_times": {"this_property": ["r²SCAN+rVV10 single point with electric field gradients (16 atoms, 60 k-points, spin-polarised): 3.3 min on 16 vCPUs (Intel Xeon)."]}}